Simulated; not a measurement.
{"formula": "IrSbS", "space_group": "P2_1/c", "property": "elastic stiffness", "method": {"name": "r²SCAN, from the stresses under strains of about 1% with the atoms relaxed, at 0 K", "program": "dft", "known_error": "In our tests of r²SCAN on semiconductors and insulators without moments, the bulk modulus was typically 6% from the measured one (167 crystals), and the shear modulus 4%, mostly too high (57)."}, "notes": ["The constants are the independent ones, in Voigt's notation, with x along a and y in the plane of a and b.", "The first three moduli are a polycrystal's, as Hill's means of Reuss's and Voigt's bounds, and they give the sound speeds and the Debye temperature. The hydrostatic bulk modulus is a single crystal's, in the limit of zero pressure. The minimum conductivity is Cahill's estimate of what vibrations alone would carry in the same solid fully disordered, at high temperature, and isn't the crystal's.", "An elastically stable crystal can still have unstable vibrations.", "The values leave out spin–orbit coupling."], "caution": "The crystal's structure or ground state is in some doubt; see the notes after the results.", "structure": {"cell": {"a": 6.26, "b": 6.072, "c": 6.267, "beta": 103.6}, "sites": [["Ir", "4e", 0.234, 0.0116, 0.2424], ["Sb", "4e", 0.3511, 0.6238, 0.1456], ["S", "4e", 0.1424, 0.1233, 0.8525]], "relaxed_in": "r²SCAN", "starting_structure": "a calculated one from the Alexandria database"}, "values": {"bulk_modulus_GPa": 148, "shear_modulus_GPa": 88.1, "young_modulus_GPa": 220, "poisson_ratio": 0.25, "elastically_stable": true, "elastic_constants_GPa": {"C11": 283, "C12": 79.6, "C13": 73.8, "C22": 314, "C23": 73.8, "C33": 281, "C44": 80.2, "C55": 66.5, "C66": 93.7, "C15": 20.9, "C25": -8.6, "C35": 1.7, "C46": -21.0}, "density_g_per_cm3": 9.93, "hydrostatic_bulk_modulus_GPa": 147, "bulk_modulus_bounds_GPa": [147, 148], "shear_modulus_bounds_GPa": [84.7, 91.4], "universal_anisotropy_index": 0.4, "bulk_over_shear_modulus": 1.68, "young_moduli_along_x_y_z_GPa": [243, 278, 252], "linear_compressibilities_along_x_y_z_per_TPa": [2.39, 2.0, 2.41], "longitudinal_sound_speed_km_per_s": 5.17, "transverse_sound_speed_km_per_s": 2.98, "mean_sound_speed_km_per_s": 3.31, "debye_temperature_K": 367, "minimum_lattice_thermal_conductivity_W_per_m_K": 0.86}, "measured": ["Measured on IrSbS (pyrite type, P213): density 10.45 g/cm³ (298 K, ordered, X-ray density).", "Measured on IrSbS (tolovkite, P213): density 10.5 g/cm³ (calculated from X-ray cell)."], "ground_state": {"method": "r²SCAN", "program": "dft", "energy_above_hull_meV_per_atom": 25, "magnetic_order": "none"}, "notes_on_the_results": {"notes": ["The remaining notes are on the crystal's structure and ground state.", "The crystal lies 25 meV per atom above another structure of this formula, one from the Materials Project in space group P2_13.", "Without spin–orbit coupling, a narrow gap in r²SCAN of a compound of Sb, Te, Hg or Tl can be too wide as well as too narrow."]}, "run_times": {"this_property": ["r²SCAN relaxation in a fixed cell for the elastic constants, 8 runs (12 atoms, 240 k-points): from 23 s (4 steps) to 74 s (5 steps) on 16 vCPUs, summing to 5.3 min."]}}